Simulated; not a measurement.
{"formula": "CuCoF4", "space_group": "I4/mcm", "property": "Bader charges", "method": {"name": "r²SCAN+U (U = 2.3 eV on Co), with Bader's analysis of the density", "program": "our DFT code", "known_error": "In our tests on over 100 crystals, our DFT code's and VASP's mean charges of an element differed by 0.01 e in the median, and by about 0.3 e at most, in perchlorates, where our DFT code's match a calculation with all the electrons."}, "notes": ["A Bader charge is not an oxidation state: in a salt it's usually smaller, and in an alloy it also counts how the atoms share the space.", "Our own script averages the atoms' charges, and gives any maximum of the density on a bond between two like atoms of a non-metal or metalloid to those atoms.", "The remaining notes are on the crystal's structure and ground state.", "r²SCAN+U can choose the wrong magnetic order, or give one to a crystal that really has none."], "caution": "The crystal's structure or ground state is in some doubt; see the notes after the results.", "values": {"mean_charges_e": {"Cu": 1.41, "Co": 1.59, "F": -0.75}, "mean_basin_volumes_Å3": {"Cu": 9.2, "Co": 9.2, "F": 11.2}}, "structure": {"cell": {"a": 5.041, "c": 9.966}, "sites": [["Cu", "4d", 0, 0.5, 0], ["Co", "4a", 0, 0, 0.25], ["F", "16l", 0.1948, 0.6948, 0.1316]], "relaxed_in": "r²SCAN+U (U = 2.3 eV on Co)", "starting_structure": "a calculated one from the Alexandria database"}, "ground_state": {"method": "r²SCAN+U", "program": "our DFT code", "energy_above_hull_meV_per_atom": 45, "magnetic_order": "ferrimagnetic"}, "notes_on_the_results": {"notes": ["The remaining notes are on the crystal's structure and ground state.", "Another structure of this formula, one from OQMD in space group Cmmm, lies 26 meV per atom below the crystal.", "The crystal has moments on Cu, which has no U, and in our tests on such compounds the gap in r²SCAN+U was typically a third of HSE06's."]}, "run_times": {"this_property": ["Our DFT code, r²SCAN+U single point with Bader charges (12 atoms, 288 k-points, spin-polarised): 34 s on 4 vCPUs (AMD EPYC)."]}}